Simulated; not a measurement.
{"formula": "Tl3Ce2YS6", "space_group": "C2/m", "property": "electric field gradients and quadrupole couplings", "method": {"name": "r²SCAN+rVV10", "program": "dft", "known_error": "In our tests on 74 crystals, none a known magnet or with a U, 83 quadrupole couplings lay typically 10% from the measured ones, but small ones can be far off, and in four salts with nearly degenerate d orbitals Fe's Mössbauer splittings were mostly 1.6 to 3 times too large."}, "notes": ["The gradients are for atoms at rest. Vzz is the tensor's principal value of largest size. A coupling is the size of eQVzz/h, for the isotope's tabulated quadrupole moment Q (Stone, IAEA, INDC(NDS)-0833, 2021). A site's number counts its element's sites in the structure's order.", "Spin–orbit coupling is left out, which can move the gradients at and beside Tl and Ce. In our tests it moved some heavy elements' by next to nothing, and Bi's in Bi₂Se₃ by over half.", "We haven't compared a gradient at Tl1 and Tl2 with measurement, so the known error doesn't cover it.", "The gradients are those of the magnetic state, whose order, uneven filling of the orbitals or slight distortion can give a site a gradient or an asymmetry that the structure's symmetry forbids. Where it makes a site's atoms differ, the largest is given. An NQR line leaves out the hyperfine field of that order, which would split it.", "The remaining notes are on the crystal's structure and ground state.", "r²SCAN leaves the 4f electron of trivalent Ce at the Fermi level, which can make an insulator a metal. A partly filled 4f shell has several states in r²SCAN, and a calculation can end in one that is up to 0.1 eV per atom above the lowest.", "Beside the open 4f shell of trivalent Ce, Eu or Yb, the gap in r²SCAN+rVV10 usually opens at the 4f levels, and was 4 to 8 times too narrow in our tests on five oxides.", "r²SCAN+rVV10 can choose the wrong magnetic order, or give one to a crystal that really has none."], "caution": "The crystal's structure or ground state is in some doubt; see the notes after the results.", "values": {"sites": {"Tl1": {"Vzz_1e21_V_per_m2": -7.03, "asymmetry": 0.49}, "Tl2": {"Vzz_1e21_V_per_m2": -6.54, "asymmetry": 0.16}, "Ce": {"Vzz_1e21_V_per_m2": null}, "Y": {"Vzz_1e21_V_per_m2": 1.63, "asymmetry": 0.35}, "S1": {"Vzz_1e21_V_per_m2": 1.34, "asymmetry": 0.51, "Vzz_axis": "at 47° to its shortest bond (to Y)", "isotope": "33S", "quadrupole_coupling_size_MHz": 2.25, "highest_NQR_line_MHz": 1.17}, "S2": {"Vzz_1e21_V_per_m2": 1.21, "asymmetry": 0.5, "Vzz_axis": "at 47° to its shortest bond (to Y)", "isotope": "33S", "quadrupole_coupling_size_MHz": 2.04, "highest_NQR_line_MHz": 1.06}}}, "structure": {"cell": {"a": 7.155, "b": 12.384, "c": 7.778, "beta": 107.83}, "sites": [["Tl", "2a", 0, 0, 0], ["Tl", "4g", 0, 0.3323, 0], ["Ce", "4h", 0, 0.1666, 0.5], ["Y", "2d", 0, 0.5, 0.5], ["S", "4i", 0.2455, 0, 0.7063], ["S", "8j", 0.2294, 0.3384, 0.7033]], "relaxed_in": "r²SCAN+rVV10", "starting_structure": "a calculated one from the Alexandria database"}, "ground_state": {"method": "r²SCAN+rVV10", "program": "dft", "energy_above_hull_meV_per_atom": 3, "magnetic_order": "ferromagnetic", "kind_of_order_is_decided_in_this_method": false}, "notes_on_the_results": {"notes": ["In 10²¹ V/m², Vzz comes out as +4.67 (asymmetry 0.12) at Ce. That isn't given as a value, since the f shell may be partly filled, and this calculation can't be relied on for which of its orbitals are filled.", "By Löwdin's projections, S1's p orbital along the axis of Vzz holds 1.56 electrons, and the two across it 1.58 each on average; S2's p orbital along the axis of Vzz holds 1.56 electrons, and the two across it 1.58 each on average. These counts move charge from anions to cations, so they compare only between sites with like neighbours, and to about 0.03 electron. In our tests an imbalance of under 0.2 electron followed the gradient poorly.", "The remaining notes are on the crystal's structure and ground state.", "The magnetic order is undecided, since the lowest states are too close to rank with confidence.", "The magnetic order is in doubt, since the runs that ranked the orders may have filled the orbitals differently."]}, "run_times": {"this_property": ["r²SCAN+rVV10 single point with electric field gradients (12 atoms, 135 k-points, spin-polarised): 48 s on 16 vCPUs (AMD EPYC).", "r²SCAN+rVV10 single point (12 atoms, 135 k-points, spin-polarised): 50 s on 16 vCPUs (Intel Xeon).", "Together these used 26 vCPU-minutes."]}}